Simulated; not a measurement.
{"formula": "ReB2", "space_group": "P6_3/mmc", "property": "the elastic constants, and the bulk, shear and Young's moduli, in a hybrid", "method": {"name": "small strains in a hybrid, starting from the crystal as relaxed in B3LYP", "program": "dft", "run_in": "B3LYP", "as_run": ["The DFT code strained the relaxed crystal in B3LYP. Its stresses are corrected for a coarse k-mesh by runs of r²SCAN. r²SCAN has next to no gap there, so that correction is rough. With unscreened exchange a metal's shear constants may be further off."], "in_general": "The crystal is strained slightly along each independent direction, in the hybrid that relaxed it and its own magnetic order. Each cell's atoms are relaxed on a coarse k-mesh, and r²SCAN's change of stress on a fine one corrects for that, except in a magnetic or correlated insulator, or where a strain nearly closes r²SCAN's gap. The moduli are Hill's means at 0 K. The DFT code relaxes the crystal and each strained cell's atoms, and gives the stresses. Our own scripts combine them and fit the constants."}, "caution": "Some of these results are doubtful; see the notes after them.", "values": {"bulk_modulus_in_GPa": 341, "shear_modulus_in_GPa": 276, "Young's_modulus_in_GPa": 652}, "structure": {"cell": {"a": 2.918, "c": 7.494}, "sites": [["Re", "2c", "1/3", "2/3", 0.25], ["B", "4f", "1/3", "2/3", 0.5473]], "relaxed_in": "B3LYP", "starting_structure": "a measured one from the Crystallography Open Database"}, "notes_on_the_results": {"notes": ["The DFT code strained the relaxed crystal in B3LYP. Its stresses are corrected for a coarse k-mesh by runs of r²SCAN. r²SCAN has next to no gap there, so that correction is rough. With unscreened exchange a metal's shear constants may be further off.", "Elastic constants in GPa (atoms relaxed under strains of about 2%, x along a and y in the plane of a and b): C₁₁ = 653, C₁₂ = 154, C₁₃ = 117, C₃₃ = 1038, C₄₄ = 253.", "A polycrystal, by Hill's mean: bulk modulus 341 GPa, shear modulus 276 GPa, Young's modulus 652 GPa, Poisson's ratio 0.18.", "With 400 k-points on the coarse mesh in place of 324, the bulk and shear moduli are 341 and 276 GPa, and single strains' stiffnesses move by up to 1%.", "Held at the hybrid's lattice and not its own, and with its atoms relaxed, r²SCAN gives a bulk modulus of 334 GPa and a shear modulus of 281 GPa."], "on_the_method": {"caveats": ["With 400 k-points on the coarse mesh in place of 324, the bulk and shear moduli are 341 and 276 GPa, and single strains' stiffnesses move by up to 1%."]}}, "run_times": {"this_calculation": ["r²SCAN relaxation in a fixed cell for the elastic constants, 5 runs (6 atoms, 4,761 k-points): from 5 s (3 steps) to 41 s (4 steps) on 16 vCPUs, summing to 97 s.", "B3LYP relaxation in a fixed cell for the elastic constants, 4 runs (6 atoms, 324 k-points): from 42 s to 83 s (both of those: 3 steps) on 16 vCPUs (Intel Xeon), summing to 4.2 min.", "r²SCAN single point for the elastic constants, 10 runs (6 atoms): from 1 s (324 k-points) to 5 s (4,761 k-points) on 4 vCPUs (AMD EPYC), summing to 25 s.", "r²SCAN single point for the elastic constants, 2 runs (6 atoms, 4,761 k-points): 8 to 12 s each on 16 vCPUs (AMD EPYC).", "B3LYP single point for the elastic constants, 4 runs (6 atoms, 400 k-points): 13 to 43 s each on 16 vCPUs, summing to 1.8 min.", "Together these used 2.2 vCPU-hours."]}}